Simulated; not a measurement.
{"series": "Rh(C2H5)Cl2* → RhCl2* + C2H5*, on the clean faces of conductors", "what_changes": "the face", "about": "These values are gathered from the members' own records, and the series may have further members that aren't given here. A pair of members is compared in the methods that have both. The methods disagree on it if two put it in opposite orders, each by more than any stated margin, and it's otherwise too close to tell if one is within that margin. Signs are counted likewise. A percentage is null where the mean size is within the margin. Agreement between methods doesn't show that they're right.", "quantities": [{"quantity": "the reaction's energy, in eV", "methods_and_checks": ["Plane-wave PAW DFT. rev-vdW-DF2 made the structures and vibrations, from starts that learned potentials proposed, and r²SCAN+rVV10, optB88-vdW and RPBE are single points on those structures. optB88-vdW is close kin to rev-vdW-DF2, so their agreement shows little, and RPBE has no dispersion, so it binds large fragments too weakly. A star marks what is adsorbed. Each fragment is alone in its cell on a clean face, where a film that grows is crowded and rough. Energies are electronic, with no zero-point energy unless they say so. Against 9 binding energies of H, O and small molecules on Ru, Rh and Ir, derived from measurements, the mean absolute error was 0.33 eV (29% of the mean size) in rev-vdW-DF2, 0.49 (43%) in r²SCAN+rVV10, 0.33 (29%) in optB88-vdW and 0.29 (25%) in RPBE. In rev-vdW-DF2, all of them were too strong. RPBE's error is mostly that of NH₃ and two alkanes, which it binds too weakly or not at all. In rev-vdW-DF2, 7 differences between them of over 0.2 eV (0.61 on average) were 25% off, and 100% had the right sign. So rev-vdW-DF2 missed our pass mark (0.2 eV and 25%, with differences under 50% off and 85% right in sign). Trends between faces are barely tested. No measured case had a halogen, a precursor or a large ligand, or was on Mo or a compound. In all 26 whole reactions that were checked against tabulated enthalpies (of metal halides, carbonyls and RuO₄), all four methods put the way from the gaseous precursor to the film too far uphill, by a mean 1.6 to 1.9 eV a molecule (47% to 57% of the mean size). Their spread doesn't show this error, and how it's shared among the steps is unknown."], "members": [{"member": "Rh(111)", "rev-vdW-DF2": -0.04, "r²SCAN+rVV10": -0.04, "optB88-vdW": -0.06, "RPBE": -0.02}, {"member": "RhAl(110)", "rev-vdW-DF2": -0.07, "r²SCAN+rVV10": -0.05, "optB88-vdW": -0.07, "RPBE": -0.03}], "agreement": {"margin": 0.05, "all methods but RPBE": {"on_each_member's_sign": {"agree": 0, "disagree": 0, "too_close_to_tell": 2}, "on_each_pair's_order": {"agree": 0, "disagree": 0, "too_close_to_tell": 1}}, "all methods": {"on_each_member's_sign": {"agree": 0, "disagree": 0, "too_close_to_tell": 2}, "on_each_pair's_order": {"agree": 0, "disagree": 0, "too_close_to_tell": 1}}, "r²SCAN+rVV10 against rev-vdW-DF2": {"on_each_member's_sign": {"agree": 0, "disagree": 0, "too_close_to_tell": 2}, "on_each_pair's_order": {"agree": 0, "disagree": 0, "too_close_to_tell": 1}, "mean_difference": 0.01, "mean_absolute_difference_as_percent_of_the_mean_size": 18.2, "mean_absolute_difference_in_changes_between_members_as_percent_of_their_mean_size": null}, "optB88-vdW against rev-vdW-DF2": {"on_each_member's_sign": {"agree": 1, "disagree": 0, "too_close_to_tell": 1}, "on_each_pair's_order": {"agree": 0, "disagree": 0, "too_close_to_tell": 1}, "mean_difference": -0.01, "mean_absolute_difference_as_percent_of_the_mean_size": 18.2, "mean_absolute_difference_in_changes_between_members_as_percent_of_their_mean_size": null}, "RPBE against rev-vdW-DF2": {"on_each_member's_sign": {"agree": 0, "disagree": 0, "too_close_to_tell": 2}, "on_each_pair's_order": {"agree": 0, "disagree": 0, "too_close_to_tell": 1}, "mean_difference": 0.03, "mean_absolute_difference_as_percent_of_the_mean_size": 54.5, "mean_absolute_difference_in_changes_between_members_as_percent_of_their_mean_size": null}}}, {"quantity": "the barrier, as the rise from the reactants to the highest of them, the top and the products, in eV", "methods_and_checks": ["Plane-wave PAW DFT. rev-vdW-DF2 made the structures and vibrations, from starts that learned potentials proposed, and r²SCAN+rVV10, optB88-vdW and RPBE are single points on those structures. optB88-vdW is close kin to rev-vdW-DF2, so their agreement shows little, and RPBE has no dispersion, so it binds large fragments too weakly. A star marks what is adsorbed. Each fragment is alone in its cell on a clean face, where a film that grows is crowded and rough. Energies are electronic, with no zero-point energy unless they say so. Against 15 barriers of small molecules on Ru, Rh, Ir and NiAl, derived from measurements (three are those of functionals that match molecular beams, one of them RPBE), the mean absolute error was 0.41 eV (46% of the mean size) in rev-vdW-DF2, 0.50 (55%) in r²SCAN+rVV10, 0.35 (39%) in optB88-vdW and 0.16 (18%) in RPBE. On average rev-vdW-DF2 put the 7 from the gas 0.56 eV (77%) too low, the 5 splittings on the surface 0.29 eV (31%) too low and the 3 recombinations 0.28 eV (22%) too high. In rev-vdW-DF2, 29 differences between them of over 0.2 eV (0.87 on average) were 58% off, and 86% had the right sign. So rev-vdW-DF2 missed our pass mark (0.2 eV and 25%, with differences under 50% off and 85% right in sign). RPBE met it. Trends between faces are barely tested. No measured case had a halogen, a precursor or a large ligand, or was on Mo or a silicide. In all 26 whole reactions that were checked against tabulated enthalpies (of metal halides, carbonyls and RuO₄), all four methods put the way from the gaseous precursor to the film too far uphill, by a mean 1.6 to 1.9 eV a molecule (47% to 57% of the mean size). Their spread doesn't show this error, and how it's shared among the steps is unknown."], "members": [{"member": "Rh(111)", "rev-vdW-DF2": 0.53, "r²SCAN+rVV10": 0.5, "optB88-vdW": 0.55, "RPBE": 0.75}, {"member": "RhAl(110)", "rev-vdW-DF2": 0.83, "r²SCAN+rVV10": 0.79, "optB88-vdW": 0.9, "RPBE": 1.19}], "agreement": {"margin": 0.05, "all methods but RPBE": {"on_each_member's_sign": {"agree": 2, "disagree": 0}, "on_each_pair's_order": {"agree": 1, "disagree": 0}}, "all methods": {"on_each_member's_sign": {"agree": 2, "disagree": 0}, "on_each_pair's_order": {"agree": 1, "disagree": 0}}, "r²SCAN+rVV10 against rev-vdW-DF2": {"on_each_member's_sign": {"agree": 2, "disagree": 0}, "on_each_pair's_order": {"agree": 1, "disagree": 0}, "mean_difference": -0.035, "mean_absolute_difference_as_percent_of_the_mean_size": 5.1, "mean_absolute_difference_in_changes_between_members_as_percent_of_their_mean_size": 3.3}, "optB88-vdW against rev-vdW-DF2": {"on_each_member's_sign": {"agree": 2, "disagree": 0}, "on_each_pair's_order": {"agree": 1, "disagree": 0}, "mean_difference": 0.045, "mean_absolute_difference_as_percent_of_the_mean_size": 6.6, "mean_absolute_difference_in_changes_between_members_as_percent_of_their_mean_size": 16.7}, "RPBE against rev-vdW-DF2": {"on_each_member's_sign": {"agree": 2, "disagree": 0}, "on_each_pair's_order": {"agree": 1, "disagree": 0}, "mean_difference": 0.29, "mean_absolute_difference_as_percent_of_the_mean_size": 42.6, "mean_absolute_difference_in_changes_between_members_as_percent_of_their_mean_size": 46.7}}}]}